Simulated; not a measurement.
{"formula": "CuMg4O5", "space_group": "C2/m", "property": "band gap and magnetic moments under pressure", "method": {"name": "r²SCAN, from cells of slightly less and more volume with the shape and atoms relaxed, at 0 K", "program": "dft", "known_error": "In our tests of r²SCAN on nine mostly stiff crystals without moments, the gap's dE/d ln V was on average 1.0 eV from the measured one and its dE/dP 7 meV per GPa, though a soft crystal's error per GPa can be many times that, and those tests say nothing of a magnet's slopes."}, "notes": ["The remaining notes are on the crystal's structure and ground state.", "r²SCAN can choose the wrong magnetic order, or give one to a crystal that really has none."], "caution": "The crystal's structure or ground state is in some doubt; see the notes after the results.", "structure": {"cell": {"a": 15.136, "b": 4.151, "c": 3.013, "beta": 97.67}, "sites": [["Cu", "2a", 0, 0, 0], ["Mg", "4i", 0.2007, 0, 0.2177], ["Mg", "4i", 0.3995, 0, 0.3806], ["O", "2b", 0, 0.5, 0], ["O", "4i", 0.1038, 0, 0.6681], ["O", "4i", 0.2999, 0, 0.7848]], "relaxed_in": "r²SCAN", "starting_structure": "a calculated one from the Alexandria database"}, "values": {"gap_slope_with_pressure_meV_per_GPa": -16.0, "gap_slope_with_log_volume_eV": 2.46, "least_direct_gap_slope_with_log_volume_eV": 2.07, "log_moment_slope_with_log_volume": -0.12, "hydrostatic_bulk_modulus_GPa": 154}, "ground_state": {"method": "r²SCAN", "program": "dft", "energy_above_hull_meV_per_atom": 37, "band_gap_eV": 1.13, "magnetic_order": "antiferromagnetic"}, "notes_on_the_results": {"notes": ["With 2% less and more volume (steps of 0.02 in ln V), and the shape and atoms relaxed, in the same magnetic order, the pressure changes by +3.25 and −2.91 GPa, which is a bulk modulus of 154 GPa. Each 1% of volume changes a by 0.34%, b by 0.22% and c by 0.40%, and the angles too.", "The r²SCAN gap changes by −50 meV when squeezed and by +48 meV when stretched, so dE/d ln V is 2.46 eV and dE/dP is −16.0 meV per GPa.", "The least direct gap changes by −42 meV when squeezed and by +41 meV when stretched, so its dE/d ln V is 2.07 eV and its dE/dP is −13.5 meV per GPa.", "The integral of the spin density's size, which is 0.09 μB per atom, changes by +0.21% when squeezed and by −0.29% when stretched, so d ln m/d ln V is −0.12.", "The remaining notes are on the crystal's structure and ground state.", "The crystal's relaxation began in space group Immm with 10 atoms in the primitive cell, and didn't keep that symmetry.", "Against the structure on which the magnetic orders were first compared, the lowest one's relaxation strains the crystal by up to 4.4% and shifts atoms by up to 0.19 Å.", "Without a U, the gap in r²SCAN of a compound with moments on an open d shell can be several times too narrow."]}, "run_times": {"this_property": ["r²SCAN relaxation in a fixed cell, 9 runs (40 atoms, 120 k-points, spin-polarised): from 46 s (2 steps) to 83 s (4 steps) on 16 vCPUs (AMD EPYC), summing to 11 min.", "r²SCAN single point with band energies, 3 runs (40 atoms, 120 k-points, bands at 78 k-points, spin-polarised): 53 to 62 s each on 16 vCPUs (AMD EPYC), summing to 2.9 min.", "Together these used 3.6 vCPU-hours."]}}